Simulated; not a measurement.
{"formula": "CuInHfS4", "space_group": "Imma", "property": "refractive index and optical absorption", "method": {"name": "r²SCAN by independent particles, moved to HSE06's gap, without excitons, local fields, phonons or spin–orbit coupling", "program": "dft", "known_error": "In our tests on 54 crystals with direct gaps over 1.2 eV, it missed the refractive index measured below the gap by 3% on average, while Abbe numbers were about a quarter too high, and absorption near the edge was often only half the measured."}, "notes": ["The onsets share the error of HSE06's gap. In our tests on nine compounds of Cu with an early transition metal, HSE06 was usually too wide, by 0.3 eV on average, and in two such oxides of Ag it was within 0.25.", "The remaining notes are on the crystal's structure and ground state.", "r²SCAN puts Cu's and Ag's filled d levels too high, so such a compound's gap is typically 0.6 to 1.1 eV too narrow, and can close."], "caution": "Some of these results are doubtful; see the notes after them.", "structure": {"cell": {"a": 7.321, "b": 7.398, "c": 10.643}, "sites": [["Cu", "4e", 0, 0.25, 0.6203], ["In", "4a", 0, 0, 0], ["Hf", "4c", 0.25, 0.25, 0.25], ["S", "8h", 0, 0.0093, 0.2546], ["S", "8i", 0.2469, 0.25, 0.0085]], "relaxed_in": "r²SCAN", "starting_structure": "a calculated one from the Alexandria database"}, "values": {"refractive_index_at_long_wavelengths": 2.89, "electronic_permittivity": 8.33, "refractive_index_at_589_nm": 3.31, "refractive_index_at_589_nm_by_polarisation": {"along a": 3.24, "along b": 3.51, "along c": 3.19}, "birefringence_at_long_wavelengths": 0.132, "birefringence_at_589_nm": 0.317, "abbe_number": null, "onset_of_direct_absorption_at_1_per_μm_eV": 1.42, "onset_above_band_gap_eV": 0.12, "onset_of_direct_absorption_at_10_per_μm_eV": 2.44, "direct_absorption_at_589_nm_per_μm": 8.0, "efficiency_of_an_ideal_solar_cell_0.5_μm_thick_by_direct_absorption_percent": 29.8}, "ground_state": {"method": "r²SCAN", "program": "dft", "energy_above_hull_meV_per_atom": 26, "magnetic_order": "none"}, "notes_on_the_results": {"notes": ["Every transition is moved up by 0.75 eV, which makes the least direct gap 1.30 eV, as in HSE06. That is also its band gap.", "The transition across r²SCAN's least direct gap, at Γ, is weak: its Kane energy 2|p|²/m is 0.27 eV, as a mean over polarisations (0.81 along a, 0.00 along b and 0.00 along c). The first transition at that point whose mean Kane energy is 1 eV or more lies 1.50 eV higher.", "Some polarisation reaches 1 per μm at 1.32 eV, and at 1.91 eV all of them do, a spread of 0.59 eV. By axis, it is first reached at 1.32 eV along a, 1.44 eV along b and 1.91 eV along c.", "Up to 8 eV, the mean ε₂, smoothed, has peaks of 8.2 at 3.7 eV and 8.0 at 6.3 eV.", "Light of 589 nm lies above the direct gap, so the index there is the real part of a complex one, which we haven't tested and which can change fast with the wavelength. The mean index rises by 0.1675 from 656 to 486 nm, for an Abbe number of 13.7, which doesn't count, since the crystal absorbs at or near those wavelengths.", "Sunlight (AM1.5G) offers 35.9 mA/cm² above the band gap of 1.30 eV, of which a film 500 nm thick on a mirror, with no reflection at its front, absorbs 32.5. With only the radiative loss of a perfect absorber with that gap, a film's efficiency would be 29.8%. That is as uncertain as the absorption near the edge.", "The shift exceeds the gap that it corrects, so the strength of the absorption near the edge is uncertain."]}, "run_times": {"this_property": ["HSE06 single point (14 atoms, 4×4×4 k-mesh): 47 s on 16 vCPUs (AMD EPYC).", "r²SCAN single point with independent-particle optics, 2 runs (14 atoms, 5×5×5 k-mesh): 30 s (1 k-point for the optics, 31 empty bands) and 12 min (66 empty bands) on 4 vCPUs (AMD EPYC).", "Together these used 64 vCPU-minutes."]}}